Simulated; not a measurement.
{"formula": "Pr3Pt3Sb4", "space_group": "I-43d", "property": "orbital make-up of the electronic states", "method": {"name": "r²SCAN, with Löwdin's projections of the states", "program": "our DFT code", "known_error": "In our tests on 61 crystals, our DFT code and VASP agreed within 0.05 eV on a centre and 1 point on a share nine times in ten, but another choice of orbitals often changes a share by 10 to 60% of itself, and typically moves a centre by 0.1 eV, or by 0.3 for an early metal's d and 0.7 for a metal's p."}, "notes": ["Our DFT code projects the states on free atoms' orbitals, made orthogonal by Löwdin's method, and our own script averages over energy, so counts and shares are approximate.", "A shell's centre is the mean energy of the middle 80% of its filled states, over all its element's atoms, and its marks are the means around their 10% and 90% points. Its count includes its share of the bonds, so a formally empty shell has one too.", "Energies are from the Fermi level, and states are counted down to −12 eV, or −17 for Pr 5d, Sb 5s and Sb 5p. A shell may have gaps between its marks, so its centre is a mean and needn't be a level. Weight in a distant band can pull a mark far out, and the centre too.", "Densities of states are of both spins, and are converged to about 5%, except beside narrow peaks and in dips. Those at the Fermi level are averaged over about 0.1 eV, so beside a steep edge they take in its tail.", "The rest of the states lies in shells that aren't named, such as most elements' outer s, or in no orbital, as between the atoms. Most metals' empty p shells aren't projected on, so their neighbours' counts and shares take in part of that weight.", "The d shell of Pr is wide enough to take in part of the neighbours' states, so its weight in the filled states and at the Fermi level can be too high.", "These states are calculated without spin–orbit coupling, which would split Pt 5d and Sb 5p.", "The remaining notes are on the crystal's structure and ground state.", "Pr is calculated as trivalent, with its 4f electrons held in the core, so their moment and levels are left out. Its PAW file is pslibrary's, regenerated with an added f projector that was set by agreement with VASP.", "The ground state's values with spin–orbit coupling are our DFT code's without it, plus the changes that VASP finds in r²SCAN, since our DFT code can't add it with our PAW files that hold 4f electrons in the core."], "caution": "The crystal's structure or ground state is in some doubt; see the notes after the results.", "structure": {"cell": {"a": 9.991}, "sites": [["Pr", "12a", 0.375, 0, 0.25], ["Pt", "12b", 0.875, 0, 0.25], ["Sb", "16c", 0.0783, 0.0783, 0.0783]], "relaxed_in": "r²SCAN", "starting_structure": "a calculated one from the Materials Project"}, "values": {"filled_shells": {"Pr 5d": {"electrons_per_atom": 2.2, "centre_eV": -2.4, "lower_mark_eV": null, "upper_mark_eV": -0.3}, "Pt 5d": {"electrons_per_atom": 9.0, "centre_eV": -3.26, "lower_mark_eV": -4.5, "upper_mark_eV": -1.5}, "Sb 5s": {"electrons_per_atom": 1.6, "centre_eV": -9.35, "lower_mark_eV": -10.2, "upper_mark_eV": -4.5}, "Sb 5p": {"electrons_per_atom": 3.5, "centre_eV": -2.71, "lower_mark_eV": -5.1, "upper_mark_eV": -0.4}}, "states_at_the_fermi_level_per_eV_per_atom": 0.7, "mean_states_per_eV_per_atom_in_ranges_from_the_fermi_level": {"−1.5 to 0 eV": 0.72, "−0.3 to 0 eV": 0.98, "0 to 0.3 eV": 0.51, "0 to 1.5 eV": 0.2}, "shares_at_the_fermi_level_percent": {"Sb 5p": 45, "Pr 5d": 28, "Pt 5d": 19, "Sb 5s": 2, "the rest": 7}, "states_at_the_fermi_level_per_eV_per_atom_of_its_element": {"Pr 5d": 0.66, "Pt 5d": 0.44, "Sb 5s": 0.03, "Sb 5p": 0.78}}, "ground_state": {"method": "r²SCAN", "program": "our DFT code", "energy_above_hull_meV_per_atom": 38, "magnetic_order_without_4f_moments": "none"}, "notes_on_the_results": {"notes": ["Part of Pr 5d lies far down, among the s bands, which pull its lower mark down to −7.0 eV, so that isn't given as a value.", "Within 1.5 eV of the Fermi level the density of states, per eV and atom and averaged over about 0.1 eV, is highest (1.04) at −0.55 eV. It stays above half of that from −1.18 to +0.13 eV. Unaveraged, it is under 0.002, as in a gap or a very light band, from about +0.54 to +1.69 eV.", "The remaining notes are on the crystal's structure and ground state.", "Spin–orbit coupling takes the ground state's density of states at the Fermi level from 0.70 to 0.50 per eV per atom. So large a change may come from a sharp peak, and is then unreliable."]}, "run_times": {"this_property": ["Our DFT code, r²SCAN single point with density of states (20 atoms, 5×5×5 k-mesh, 10×10×10 k-mesh for the density of states): 84 s on 16 vCPUs (AMD EPYC)."]}}